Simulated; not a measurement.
{"formula": "LiBaEuO3", "space_group": "Cmcm", "property": "band gap", "method": {"name": "HSE06, without phonons or spin–orbit coupling", "program": "dft", "known_error": "We have no test on trivalent europium, whose empty 4f level may set the gap, and in our tests on three chalcogenides of divalent europium, whose gaps start from 4f levels, HSE06 was 1 to 1.5 eV narrower than the measured gap."}, "notes": ["The least direct gap is taken within one spin.", "HSE06's band edges were sought on its k-mesh, at points where the ground state's bands lie at or near their edges, and where its own levels pointed to a narrower gap. So a place that symmetry doesn't fix is usually taken from those bands, and is only rough.", "HSE06 with spin–orbit coupling isn't set up here for magnets.", "Spin–orbit coupling, which is left out, splits a partly filled f shell, and may change this gap markedly.", "Coordinates of k are in the reciprocal axes of the conventional cell.", "The remaining notes are on the crystal's structure and ground state.", "r²SCAN puts Eu's filled 4f levels too high, which narrows the gap of a compound of divalent Eu or closes it, and its volume can be 5% too small. It also binds trivalent Eu too weakly, by about 0.6 eV for each Eu atom beyond its usual error, in our test against measurement.", "r²SCAN can choose the wrong magnetic order, or give one to a crystal that really has none."], "caution": "The crystal's structure or ground state is in some doubt; see the notes after the results.", "structure": {"cell": {"a": 3.552, "b": 11.474, "c": 8.964}, "sites": [["Li", "4c", 0, 0.4708, 0.25], ["Ba", "4c", 0, 0.744, 0.25], ["Eu", "4a", 0, 0, 0], ["O", "4c", 0, 0.0593, 0.25], ["O", "8f", 0, 0.3801, 0.0737]], "relaxed_in": "r²SCAN", "starting_structure": "a guess, made by putting other elements into another crystal's structure, and relaxing or resizing it with learned potentials"}, "values": {"band_gap_eV": 3.34, "gap_type": "indirect", "valence_top_at": "Γ", "conduction_bottom_at": "near k = (0.4, 0, 0.25)", "least_direct_gap_eV": 3.6, "least_direct_gap_at": "zone-boundary point k = (0, 1, 0)", "band_gap_with_spin_orbit_eV": null}, "ground_state": {"method": "r²SCAN", "program": "dft", "energy_above_hull_meV_per_atom": 0, "band_gap_eV": 0.37, "magnetic_order": "ferromagnetic", "kind_of_order_is_decided_in_this_method": false}, "notes_on_the_results": {"notes": ["Both edges belong to the majority spin.", "The remaining notes are on the crystal's structure and ground state.", "Its Eu has a moment of about 6 μB, which marks it as trivalent, or nearly so. The real trivalent ion has no moment in its ground state, since its orbital moment, which is left out here, cancels its spin. r²SCAN also puts its one empty majority-spin 4f level at or just above the Fermi level, which closes any real gap or makes it far too narrow.", "The magnetic order is undecided, since the lowest states are too close to rank with confidence."]}, "run_times": {"this_property": ["HSE06 single point with band energies (12 atoms, 48 k-points, bands at 4 k-points, spin-polarised): 54 s on 16 vCPUs (Intel Xeon)."]}}